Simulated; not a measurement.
{"material": "amorphous Ti₅₈Nb₂₃Bi₁₄Si₅ oxide", "nominal_atomic_percent": {"Bi": 4.6, "Nb": 7.55, "O": 67.16, "Si": 1.64, "Ti": 19.05}, "how_its_cells_were_made": "The learned potential PET-MAD-S 1.6 cooled 6 melts of about 100 atoms (starting temperature 3100 to 3300 K) at 68 to 72 K/ps, with its pressure corrected to DFT's, to 45% of their starting temperature, and then to 300 K in a few ps. VASP, in r²SCAN+rVV10 without spin, then relaxed each glass's atoms and volume at 0 K. Springs kept the hot anions from pairing. So fast a quench leaves more disorder than a real glass has, and the composition may really crystallise or unmix.", "cells": 6, "density": {"method": "The volume that VASP's r²SCAN+rVV10 gave after the learned potential's quench.", "known_error": "It was 4% from the measured density (root mean square) in 45 oxide glasses and dense films.", "g_per_cm3": 4.86}, "thermal_conductivity": {"method": "Calculated by the harmonic theory of Allen and Feldman, in r²SCAN+rVV10 without spin, by our plane-wave PAW DFT code. That relaxed each cell's atoms again at its volume, to 0.003 eV/Å, and found its force constants by perturbation theory, at 500 eV and Γ. They were interpolated to 4×4×4 wavevectors, with the long-ranged forces of the Born charges. A mode's diffusivity sums its couplings to the others by the heat flux, and we gave that sum's delta function a Gaussian's standard deviation of 1.1 to 1.2 meV, which is four spacings of the lower half of the modes. The modes have Bose–Einstein statistics, and the structure is frozen at every temperature. Anharmonicity, the long free paths of sound waves, any electrons' heat and a film's interfaces are left out.", "known_error": "It usually reads low, and it failed its check on films. For about 55 bulk oxide glasses at room temperature, it gave a median 0.8 of the measured value, and 0.65 to 1.1 for eight in ten. About a quarter of those were measured as diffusivities, which we multiplied by our own heat capacities. For 19 oxide and nitride films the median was 0.8 too, but that range was 0.5 to 1.6, and it predicted the changes between one laboratory's films no better than assuming none. In–Zn and In–Ga–Zn oxides read 0.45 to 0.75, and no oxide of Hf or Zr could be checked. Other temperatures are nearly unchecked, and the cold values can be much lower still, as Si₃N₄'s was at 100 K.", "numerical_tests": "In tests on three to fourteen oxide cells each, other k-points, a higher cutoff or HSE06 moved the value at 300 K by under 2%. Twice the atoms moved Al₂O₃'s by 2%, and SiO₂'s by −1 ± 8%. VASP's force constants, with our own sum, agreed within 3% in two cells.", "cautions": ["Some of these results are doubtful; see the notes after them."], "at_300_k_w_per_m_k": 0.93, "its_standard_error_over_the_cells": 0.006, "by_cell_at_300_k_w_per_m_k": {"1": 0.924, "2": 0.932, "3": 0.907, "4": 0.947, "5": 0.925, "6": 0.945}, "thermal_diffusivity_at_300_k_mm2_per_s": 0.384, "by_temperature_w_per_m_k": {"100 K": 0.429, "150 K": 0.618, "200 K": 0.757, "250 K": 0.857, "300 K": 0.93, "400 K": 1.02, "500 K": 1.08, "600 K": 1.11}, "notes_on_the_results": {"cautions": ["In cells 3 and 6, some interpolated modes away from Γ are imaginary, and are left out."]}}, "minimum_thermal_conductivity": {"method": "Cahill and Pohl's formula, for comparison, with the speeds of sound from Voigt's averages of VASP's r²SCAN+rVV10 elastic constants. For those a learned potential proposed how the ions follow a strain.", "known_error": "For about 75 oxides and nitrides, the value at 300 K was a median 1.0 times the measured one, and 0.7 to 1.6 for eight in ten. Such cells' Young's moduli average about a fifth under the measured ones, so the speeds are probably a tenth low.", "longitudinal_and_transverse_speeds_km_per_s": [5.0, 2.72], "at_300_k_w_per_m_k": 0.96, "at_high_temperature_w_per_m_k": 1.1}, "thermodynamics": {"method": "Our harmonic sums over the same r²SCAN+rVV10 modes of our DFT code, at constant volume.", "known_error": "They weren't checked against measurements. They leave out anharmonicity, expansion, the glass transition and the configurational entropy.", "heat_capacity_j_per_g_k": {"100 K": 0.198, "150 K": 0.305, "200 K": 0.389, "250 K": 0.452, "300 K": 0.499, "400 K": 0.56, "500 K": 0.596, "600 K": 0.618}, "vibrational_entropy_at_300_k_j_per_k_and_mole_of_atoms": 19.0, "zero_point_energy_mev_per_atom": 72.2}, "vibrations": {"method": "Our sums over the same harmonic r²SCAN+rVV10 modes and Allen–Feldman diffusivities of our DFT code, with the cells pooled. A participation ratio is 1 where all atoms share a mode's energy equally.", "known_error": "They weren't checked against measurements. In four cells of various glasses, VASP's wavenumbers agreed within about 5 cm⁻¹ (root mean square). So small a cell describes the lowest band poorly, and overstates a localised mode's participation ratio.", "columns": ["per cent of the modes", "their mean diffusivity in mm²/s", "per cent of the conductivity at 300 K", "their mean participation ratio at Γ", "per cent of the infrared intensity at Γ, by the Born charges of every cell"], "by_wavenumber_per_cm": {"0 to 100": [8.5, 0.518, 15.4, 0.18, 1.4], "100 to 200": [16.2, 0.455, 24.9, 0.42, 5.8], "200 to 300": [17.3, 0.4, 21.8, 0.45, 14.2], "300 to 400": [15.2, 0.341, 14.6, 0.43, 16.5], "400 to 500": [13.3, 0.297, 9.7, 0.37, 18.7], "500 to 600": [10.4, 0.291, 6.2, 0.33, 17.6], "600 to 700": [7.5, 0.293, 3.7, 0.29, 13.2], "700 to 800": [4.5, 0.349, 2.1, 0.27, 5.1], "800 to 900": [4.5, 0.305, 1.4, 0.2, 4.3], "900 to 1000": [2.1, 0.153, 0.3, 0.07, 2.3], "1000 to 1100": [0.6, 0.079, 0.0, 0.03, 0.9]}}, "dielectric_response": {"method": "Perturbation theory in r²SCAN+rVV10 by our DFT code, on a shifted 2×2×2 mesh, with the ions' part from the harmonic modes at Γ. One soft mode can dominate that part in a cell, so these are medians over every cell.", "known_error": "These weren't themselves checked against measurements. In 356 oxide cells both constants were a median 2% above those of a method in VASP, whose static constant erred by about 25% against measured oxides. That one was 1.6 to 1.8 times too high for five of nine films with much La or Zr, and only 0.4 to 0.6 of the four highest measured constants, those of Nb₂O₅, SrTa₂O₆, LaLuO₃ and a bismuth borate.", "electronic_dielectric_constant": 5.25, "static_dielectric_constant": 33.4, "mean_born_charges_e": {"Bi": 4.63, "Nb": 6.27, "O": -2.63, "Si": 4.13, "Ti": 5.23}}, "run_times": ["r²SCAN+rVV10 relaxation, perturbation theory with a field and Allen–Feldman sums in our DFT code, 6 runs (97 to 101 atoms): 575 to 626 s each on 16 vCPUs (AMD EPYC)."]}